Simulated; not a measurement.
{"formula": "InUBr6", "space_group": "R-3", "property": "effective masses", "method": {"name": "r²SCAN+U without spin–orbit coupling or phonons, as the bare bands' conductivity masses, averaged over each edge's carriers at 300 K", "program": "The DFT code and BoltzTraP2 26.3.1", "known_error": "We have no test on magnets or on bands as narrow as its electrons', whose masses depend strongly on the functional and the U, and whose real carriers often hop as small polarons."}, "notes": ["A carrier's mass is the harmonic mean over directions.", "The distance to the next band is the least at one k-point, among the states within 0.1 eV of the edge.", "The masses are averaged over magnetic domains.", "The moments are held in their order, which a real crystal may have lost at 300 K. Another order, even of nearly the same energy, can halve or double a heavy mass.", "These masses can depend strongly on the U, and with the same U two codes differed by a quarter in one of our tests. Real carriers in such a crystal may hop as small polarons, which are left out.", "In reality an actinide's 5f bands are much changed by spin–orbit coupling and by correlation, which are left out, so the figures for any edge that is made of them are only a rough guide.", "The remaining notes are on the crystal's structure and ground state.", "The ground state's moments on uranium are the spins alone, without the orbital moments that spin–orbit coupling brings. The real moments on uranium, and their order, may be quite different, or they may vanish.", "In our tests on UO₂, CeO₂ and CeF₃, the gap in r²SCAN+U was about 1 to 3 eV too narrow (against the measured gaps in Chen and Kaltsoyannis, J. Phys. Chem. C 126, 11426, 2022; Lukens et al., Chemical Science, 2023; and Itoh et al., Journal of Luminescence, 2009).", "r²SCAN+U can choose the wrong magnetic order, or give one to a crystal that really has none."], "caution": "Some of these results are doubtful; see the notes after them.", "values": {"electron_mass_mₑ": 13, "electron_masses_by_direction_mₑ": {"in the ab plane": 11, "along c": 24}, "electron_density_of_states_mass_mₑ": 14, "effective_density_of_conduction_states_at_300_K_per_cm3": 1.3e+21, "distance_to_the_next_conduction_band_of_its_spin_eV": 0.01, "hole_mass_mₑ": 2.9, "hole_masses_by_direction_mₑ": {"in the ab plane": 4.7, "along c": 1.6}, "hole_density_of_states_mass_mₑ": 3.6, "effective_density_of_valence_states_at_300_K_per_cm3": 1.7e+20, "distance_to_the_next_valence_band_of_its_spin_eV": 0.05}, "structure": {"cell": {"a": 7.187, "c": 20.067}, "sites": [["In", "3a", 0, 0, 0], ["U", "3b", 0, 0, 0.5], ["Br", "18f", 0.0094, 0.3784, 0.0892]], "relaxed_in": "r²SCAN+U (U = 1 eV on uranium)", "starting_structure": "a calculated one from the Alexandria database"}, "ground_state": {"method": "r²SCAN+U", "program": "dft", "energy_above_hull_meV_per_atom": 175, "magnetic_order": "antiferromagnetic"}, "notes_on_the_results": {"notes": ["The gap of these bands, 1.01 eV, is well under HSE06's, 1.75, so their edges may be other states than the real ones, or have other shapes.", "The magnetic cell is twice as large as the crystal's primitive cell. That folds the bands, so the next band can be the same one, brought from another wavevector."]}, "run_times": {"this_property": ["r²SCAN+U single point with band energies, 6 runs (16 atoms, 100 k-points, spin-polarised): from 67 s (bands at 56 k-points) to 5.8 min (bands at 300 k-points) on 16 vCPUs, summing to 22 min.", "BoltzTraP2, band interpolation and Boltzmann transport (16 atoms, 10 bands, 367 irreducible k-points): 6 s on 4 vCPUs (AMD EPYC).", "Together these used 5.9 vCPU-hours."]}}